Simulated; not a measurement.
{"material": "amorphous Al₅₄Hf₃₆La₁₀ oxide", "family": "amorphous high-κ oxides", "design": {"base": "Al", "second": "La", "second_percent": 10, "third": "Hf", "third_percent": 36, "fourth": null, "fourth_percent": 0, "nitrogen": 0}, "nominal_atomic_percent": {"Al": 20.15, "Hf": 13.43, "La": 3.73, "O": 62.69}, "method": "One cell of this glass, which learned potentials quenched from the melt and DFT then relaxed. One cell's values scatter about the glass's. Springs kept the hot anions from pairing. So fast a quench leaves more disorder than a real glass has, and the composition may really crystallise or unmix. VASP then calculated the cells in r²SCAN+rVV10 at one k-point, without spin. A cell counts as relaxed if no force is over 0.15 eV/Å. A learned potential proposes how the ions follow a strain or a field, and directions in which it slides are pinned. That can leave one cell's modulus a fifth too high. The moduli are Voigt's averages, an upper bound. Neighbours are counted within 1.32 times the cation's usual distance to its three nearest anions, and their means are over the cations. The mean bond length averages each kind of bond's median. The formation energy is from the elements' crystals and molecules, whose runs had their own cutoff and k-meshes, with no correction. The electrons' responses are plain r²SCAN's. The spectrum is of independent electrons on a finer mesh, with the empty bands raised by HSE06's shift. Tauc's line is fitted where α is 30,000 to 200,000 per cm, and no gap is given where it ends well below the cells' lowest transitions. The index is at 633 nm, from ε∞ in a finite field, with that spectrum's dispersion.", "check_against_measurements": {"summary": "Against measurements on dense films and bulk glasses of oxides and oxynitrides, this method's mean error, and its root-mean-square error in a change, were: density 1% low and 5% (45 cases); Young's modulus 18% low and 21% (29 cases); index 1% high and 3% (34 cases); dielectric constant κ 3% low and 37% (76 cases); Tauc gap 13% low and 23% (31 cases, and 1 with no value). Over amorphous materials of all sorts, they were 1% high and 2% for 50 bond lengths, and 1% high and 13% for 53 coordination numbers. No formation energy or thermal conductivity was compared.", "properties": {"density": {"bar": "met", "least_change_taken_as_resolved": "12%"}, "Young's modulus": {"bar": "missed, with an error in a change of 21% (23% among films), against a bar of 11% and 64% for predicting no change", "least_change_taken_as_resolved": "26%"}, "refractive index": {"bar": "missed, with an error in a change of 4.1% among films, against a bar of 3.5% and 19% for predicting no change", "least_change_taken_as_resolved": "7%"}, "dielectric constant κ": {"bar": "missed, with an error in a change of 37% (45% among films), against a bar of 15% and 90% for predicting no change", "least_change_taken_as_resolved": "57%"}, "Tauc gap": {"bar": "missed, with an error in a change of 23%, against a bar of 9% and 39% for predicting no change", "least_change_taken_as_resolved": "26%"}, "mean bond length": {"bar": "missed, with an error in a change of 2.7% among films, against a bar of 2% and 22% for predicting no change", "least_change_taken_as_resolved": "4%"}, "mean coordination number": {"bar": "missed, with an error in a change of 13% (15% among films), against a bar of 10% and 69% for predicting no change", "least_change_taken_as_resolved": "17%"}}}, "atoms_in_the_cell": {"Al": 20, "Hf": 13, "La": 4, "O": 62}, "density_g_per_cm3": 6.001, "youngs_modulus_gpa": 137.968, "mean_coordination": 5.297, "mean_bond_length_angstrom": 2.01, "formation_energy_ev_per_atom": -3.466, "bulk_modulus_gpa": 109.609, "shear_modulus_gpa": 53.467, "failures": [], "structure_from_the_learned_potential": {"cubic_cell_side_angstrom": 10.694, "positions_angstrom": {"Al": [[4.657, 0.711, 4.433], [7.1, 2.752, 3.188], [5.306, 0.546, 7.488], [3.282, 2.869, 3.092], [7.902, 10.442, 7.45], [9.56, 7.442, 10.414], [6.533, 10.188, 2.466], [7.957, 7.587, 2.009], [7.938, 7.908, 4.633], [5.052, 8.154, 3.571], [0.957, 4.567, 2.604], [9.845, 2.243, 9.446], [9.791, 8.08, 6.642], [9.866, 1.918, 6.76], [5.424, 8.25, 6.566], [3.075, 10.347, 9.79], [0.127, 9.893, 8.329], [4.801, 8.447, 0.903], [3.564, 5.89, 2.486], [1.645, 2.042, 0.648]], "Hf": [[3.752, 2.71, 8.796], [5.4, 3.751, 5.531], [8.86, 4.451, 0.542], [6.964, 0.944, 0.046], [0.461, 5.63, 8.605], [1.658, 3.495, 5.952], [7.491, 6.104, 7.877], [7.003, 3.041, 8.478], [2.306, 10.177, 2.582], [3.764, 6.086, 7.805], [2.052, 0.154, 6.45], [10.381, 10.142, 0.713], [2.046, 7.302, 0.339]], "La": [[9.399, 0.29, 4.089], [9.026, 4.73, 4.603], [5.547, 4.723, 0.446], [1.887, 7.449, 5.2]], "O": [[2.578, 3.018, 10.265], [10.392, 3.614, 6.324], [6.956, 0.801, 8.572], [9.273, 8.465, 1.156], [1.739, 2.992, 2.193], [4.119, 0.291, 6.078], [7.326, 4.797, 9.484], [8.196, 6.391, 0.608], [0.652, 1.396, 5.64], [5.805, 2.018, 4.339], [0.27, 6.366, 10.601], [4.221, 5.235, 6.111], [3.377, 3.079, 4.825], [1.148, 4.799, 4.352], [8.284, 2.534, 10.359], [10.356, 4.005, 9.665], [8.697, 2.531, 3.924], [8.364, 6.686, 3.454], [7.04, 1.162, 2.143], [2.185, 9.753, 4.568], [4.566, 4.606, 8.89], [4.169, 4.237, 2.408], [10.003, 4.497, 2.143], [2.478, 0.442, 0.605], [8.606, 10.638, 10.669], [0.667, 9.277, 6.708], [8.585, 0.777, 6.21], [6.259, 9.758, 7.01], [7.286, 3.837, 1.68], [5.412, 9.975, 3.791], [1.295, 8.785, 1.428], [6.084, 7.716, 2.056], [10.386, 0.956, 8.239], [6.96, 4.443, 6.883], [1.879, 5.943, 1.99], [8.823, 2.75, 7.957], [9.427, 8.782, 5.064], [5.886, 9.955, 0.786], [5.408, 2.378, 7.218], [3.592, 8.75, 10.297], [2.512, 2.115, 7.299], [0.374, 0.216, 2.481], [5.762, 7.087, 7.927], [5.631, 2.546, 10.082], [1.923, 10.339, 8.484], [6.141, 7.852, 5.002], [9.075, 9.226, 7.85], [4.271, 0.628, 8.932], [0.258, 6.704, 6.816], [2.031, 4.754, 7.493], [2.219, 6.655, 9.075], [0.074, 8.896, 9.802], [3.8, 8.856, 2.311], [3.851, 6.864, 3.874], [4.038, 6.629, 0.882], [8.315, 6.929, 6.238], [9.231, 6.661, 8.801], [3.676, 7.926, 6.673], [7.835, 9.231, 3.141], [6.694, 4.315, 4.191], [3.527, 1.116, 3.093], [0.088, 1.497, 0.102]]}}, "structure_relaxed_by_dft": {"cubic_cell_side_angstrom": 10.684, "positions_angstrom": {"Al": [[4.654, 0.706, 4.432], [7.084, 2.754, 3.178], [5.302, 0.547, 7.486], [3.288, 2.857, 3.085], [7.898, 10.428, 7.455], [9.541, 7.433, 10.403], [6.521, 10.168, 2.456], [7.947, 7.583, 2.006], [7.932, 7.916, 4.631], [5.038, 8.148, 3.571], [0.955, 4.556, 2.594], [9.838, 2.226, 9.436], [9.782, 8.073, 6.642], [9.859, 1.916, 6.751], [5.419, 8.243, 6.57], [3.076, 10.344, 9.785], [0.143, 9.878, 8.326], [4.788, 8.444, 0.897], [3.563, 5.884, 2.483], [1.649, 2.046, 0.645]], "Hf": [[3.754, 2.722, 8.779], [5.394, 3.751, 5.52], [8.861, 4.443, 0.519], [6.949, 0.95, 0.047], [0.46, 5.618, 8.599], [1.661, 3.496, 5.95], [7.478, 6.092, 7.869], [6.999, 3.036, 8.467], [2.301, 10.172, 2.58], [3.754, 6.083, 7.8], [2.051, 0.159, 6.447], [10.372, 10.128, 0.702], [2.033, 7.295, 0.341]], "La": [[9.378, 0.303, 4.077], [9.018, 4.724, 4.592], [5.553, 4.729, 0.442], [1.871, 7.455, 5.196]], "O": [[2.586, 3.025, 10.261], [10.392, 3.62, 6.341], [6.947, 0.808, 8.559], [9.24, 8.468, 1.139], [1.739, 2.981, 2.195], [4.119, 0.293, 6.079], [7.339, 4.793, 9.48], [8.17, 6.38, 0.612], [0.646, 1.398, 5.63], [5.8, 2.018, 4.338], [0.252, 6.352, 10.601], [4.2, 5.222, 6.104], [3.372, 3.064, 4.819], [1.143, 4.791, 4.342], [8.28, 2.527, 10.348], [10.354, 3.988, 9.657], [8.679, 2.534, 3.93], [8.369, 6.69, 3.455], [7.028, 1.158, 2.147], [2.191, 9.756, 4.569], [4.586, 4.611, 8.875], [4.17, 4.23, 2.409], [9.992, 4.486, 2.137], [2.48, 0.446, 0.611], [8.6, 10.636, 10.628], [0.674, 9.251, 6.708], [8.572, 0.773, 6.212], [6.254, 9.747, 7.016], [7.285, 3.819, 1.671], [5.406, 9.962, 3.791], [1.279, 8.772, 1.44], [6.077, 7.727, 2.059], [10.389, 0.948, 8.227], [6.957, 4.435, 6.869], [1.881, 5.926, 1.976], [8.824, 2.742, 7.955], [9.421, 8.783, 5.067], [5.872, 9.948, 0.773], [5.395, 2.377, 7.208], [3.572, 8.74, 10.29], [2.51, 2.113, 7.287], [0.365, 0.209, 2.475], [5.758, 7.079, 7.923], [5.63, 2.554, 10.067], [1.931, 10.333, 8.477], [6.135, 7.846, 5.002], [9.076, 9.217, 7.861], [4.274, 0.638, 8.935], [0.25, 6.682, 6.801], [2.042, 4.747, 7.498], [2.213, 6.631, 9.077], [0.101, 8.873, 9.795], [3.789, 8.85, 2.306], [3.835, 6.862, 3.871], [4.042, 6.626, 0.88], [8.298, 6.935, 6.239], [9.22, 6.652, 8.79], [3.671, 7.921, 6.673], [7.83, 9.225, 3.143], [6.685, 4.318, 4.175], [3.536, 1.11, 3.083], [0.094, 1.491, 0.098]]}}, "run_times": ["melt and quench on the learned potential PET-MAD-S 1.6 (with VASP's single points, to correct its pressure), 6 runs (99 to 102 atoms): 3,880 to 7,991 s each on 4 vCPUs (AMD EPYC, Intel Xeon).", "r²SCAN+rVV10 relaxation in VASP, 6 runs (99 to 102 atoms): 195 to 885 s each on 16 vCPUs (AMD EPYC, Intel Xeon).", "r²SCAN response to a field in VASP, 4 runs (99 to 102 atoms): 1,608 to 2,166 s each on 16 vCPUs (AMD EPYC).", "r²SCAN+rVV10 force constants in VASP, 4 runs (99 to 102 atoms): 520 to 1,776 s each on 16 vCPUs (AMD EPYC, Intel Xeon).", "r²SCAN+rVV10 elastic constants in VASP, 6 runs (99 to 102 atoms): 818 to 2,693 s each on 16 vCPUs (AMD EPYC, Intel Xeon).", "HSE06 levels in VASP, 4 runs (99 to 102 atoms): 243 to 293 s each on 16 vCPUs (AMD EPYC).", "r²SCAN optical spectrum in VASP, 4 runs (99 to 102 atoms): 643 to 795 s each on 16 vCPUs (AMD EPYC)."]}